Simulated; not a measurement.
{"material": "amorphous In₆₂Sn₃₈ oxide", "nominal_atomic_percent": {"In": 23.05, "O": 62.83, "Sn": 14.13}, "how_its_cells_were_made": "The learned potential PET-MAD-S 1.6 cooled 6 melts of about 100 atoms (starting temperature 3500 to 4000 K) at 78 to 240 K/ps, with its pressure corrected to DFT's, to 45% of their starting temperature, and then to 300 K in a few ps. VASP, in r²SCAN+rVV10 without spin, then relaxed each glass's atoms and volume at 0 K. Springs kept the hot anions from pairing. So fast a quench leaves more disorder than a real glass has, and the composition may really crystallise or unmix.", "cell": "Number 1 of 6. One cell's values scatter about the glass's.", "atoms_in_the_cell": {"In": 22, "O": 61, "Sn": 14}, "structure": {"method": "A learned potential's quench, last relaxed in r²SCAN+rVV10 by our DFT code.", "cubic_cell_side_angstrom": 10.838, "positions_angstrom": {"In": [[10.53, 9.65, 6.65], [8.88, 2.51, 8.95], [1.34, 3.68, 7.85], [4.57, 2.77, 10.3], [3.08, 9.61, 1.26], [3.2, 0.49, 7.42], [9.69, 0.04, 1.32], [7.26, 7.59, 6.72], [7.13, 5.28, 9.76], [4.71, 0.45, 4.16], [9.82, 7.85, 3.84], [8.09, 7.29, 1.12], [4.17, 7.65, 4.22], [5.27, 8.69, 9.19], [9.14, 4.48, 6.24], [6.93, 5.35, 3.77], [8.5, 9.34, 9.48], [1.19, 6.77, 6.01], [7.75, 0.13, 6.86], [4.45, 6.35, 1.19], [1.67, 10.12, 4.1], [5.7, 2.69, 7.15]], "O": [[8.61, 1.61, 2.4], [1.8, 9.01, 10.51], [5.97, 8.29, 5.12], [3.49, 2.93, 3.45], [9.93, 1.33, 10.24], [4.53, 10.17, 10.69], [1.31, 8.97, 2.34], [3.53, 9.4, 8.14], [4.47, 1.68, 8.59], [10.26, 6.68, 2.07], [10.3, 2.79, 7.2], [8.49, 4.64, 2.39], [10.42, 5.94, 4.66], [3.26, 0.4, 2.6], [7.22, 1.62, 8.16], [9.43, 0.81, 5.42], [9.04, 9.65, 2.94], [6.01, 10.25, 2.7], [2.61, 2.4, 0.37], [6.8, 9.41, 7.94], [5.58, 4.15, 8.93], [2.14, 6.34, 1.25], [1.31, 0.21, 6.15], [3.53, 9.57, 4.76], [0.69, 8.14, 7.68], [0.89, 1.25, 3.74], [1.68, 1.58, 8.43], [4.55, 4.43, 6.43], [4.27, 8.12, 2.17], [7.49, 3.06, 5.92], [2.58, 6.2, 4.59], [0.54, 8.58, 5.02], [0.97, 3.84, 2.0], [6.03, 6.73, 8.25], [6.88, 0.35, 4.9], [3.95, 4.45, 0.63], [7.73, 5.86, 5.6], [0.16, 5.42, 7.26], [9.78, 8.8, 0.35], [8.67, 4.66, 8.32], [4.88, 5.63, 3.65], [7.97, 0.1, 0.05], [9.88, 3.31, 4.45], [3.94, 7.07, 9.82], [2.85, 4.49, 9.03], [8.61, 8.89, 5.55], [4.41, 1.41, 5.93], [2.94, 6.74, 7.32], [5.8, 1.81, 0.91], [6.62, 3.14, 3.39], [0.86, 6.56, 9.89], [8.92, 6.15, 10.49], [1.8, 3.44, 5.77], [7.81, 3.42, 10.55], [0.51, 3.72, 9.96], [7.69, 7.39, 3.16], [6.46, 5.86, 0.88], [8.89, 7.67, 8.14], [6.81, 8.62, 10.77], [9.43, 10.57, 8.07], [0.89, 0.69, 1.18]], "Sn": [[2.08, 2.05, 2.34], [0.67, 7.74, 0.85], [8.12, 2.0, 4.35], [2.29, 7.97, 8.85], [3.47, 4.39, 4.74], [6.21, 10.62, 0.76], [1.99, 4.69, 0.13], [7.4, 2.98, 1.54], [7.3, 9.32, 3.97], [0.97, 1.67, 10.24], [4.33, 5.58, 8.17], [0.32, 1.94, 5.54], [10.01, 6.21, 8.84], [10.37, 4.79, 3.01]]}}, "density": {"method": "The volume that VASP's r²SCAN+rVV10 gave after the learned potential's quench.", "known_error": "It was 4% from the measured density (root mean square) in 45 oxide glasses and dense films.", "g_per_cm3": 6.74}, "thermal_conductivity": {"method": "Calculated by the harmonic theory of Allen and Feldman, in r²SCAN+rVV10 without spin, by our plane-wave PAW DFT code. That relaxed the cell's atoms again at its volume, to 0.003 eV/Å, and found its force constants by perturbation theory, at 500 eV and Γ. They were interpolated to 4×4×4 wavevectors, with the long-ranged forces of the Born charges. A mode's diffusivity sums its couplings to the others by the heat flux, and we gave that sum's delta function a Gaussian's standard deviation of 1.1 meV, which is four spacings of the lower half of the modes. The modes have Bose–Einstein statistics, and the structure is frozen at every temperature. Anharmonicity, the long free paths of sound waves, any electrons' heat and a film's interfaces are left out.", "known_error": "It usually reads low, and it failed its check on films. For about 55 bulk oxide glasses at room temperature, it gave a median 0.8 of the measured value, and 0.65 to 1.1 for eight in ten. About a quarter of those were measured as diffusivities, which we multiplied by our own heat capacities. For 19 oxide and nitride films the median was 0.8 too, but that range was 0.5 to 1.6, and it predicted the changes between one laboratory's films no better than assuming none. In–Zn and In–Ga–Zn oxides read 0.45 to 0.75, and no oxide of Hf or Zr could be checked. Other temperatures are nearly unchecked, and the cold values can be much lower still, as Si₃N₄'s was at 100 K.", "cautions": ["Some of these results are doubtful; see the notes after them."], "at_300_k_w_per_m_k": 0.764, "along_x_y_and_z_at_300_k_w_per_m_k": [0.733, 0.761, 0.797], "by_temperature_w_per_m_k": {"100 K": 0.427, "150 K": 0.562, "200 K": 0.655, "250 K": 0.719, "300 K": 0.764, "400 K": 0.817, "500 K": 0.846, "600 K": 0.863}, "notes_on_the_results": {"cautions": ["In this cell, the Bragg reflections are near or over our limit for a glass, so there may be some crystalline order."]}}, "dielectric_response": {"method": "Perturbation theory in r²SCAN+rVV10 by our DFT code, on a shifted 2×2×2 mesh, with the ions' part from the harmonic modes at Γ. One soft mode can dominate that part in a cell.", "known_error": "These weren't themselves checked against measurements. In 356 oxide cells both constants were a median 2% above those of a method in VASP, whose static constant erred by about 25% against measured oxides. That one was 1.6 to 1.8 times too high for five of nine films with much La or Zr, and only 0.4 to 0.6 of the four highest measured constants, those of Nb₂O₅, SrTa₂O₆, LaLuO₃ and a bismuth borate.", "electronic_dielectric_constant": 4.37, "static_dielectric_constant": 15.2, "mean_born_charges_e": {"In": 3.33, "O": -2.11, "Sn": 3.95}}, "notes_on_the_results": {"remarks": ["1 of the 6 melts showed Bragg peaks at first, and ended amorphous only when cooled again, faster."]}, "run_times": ["r²SCAN+rVV10 relaxation, perturbation theory with a field and Allen–Feldman sums in our DFT code (97 atoms): 661 s on 16 vCPUs (AMD EPYC)."]}